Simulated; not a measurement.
{"step": "Mo(OH)Cl4* → MoCl4* + OH*", "face": "tetragonal MoSi₂(112)", "about": "Part of a network of reactions for the thermal atomic layer deposition of MoSi2 on itself. The slab was cut from the crystal at rev-vdW-DF2's lattice (a = 3.215, c = 7.867 Å), and is 8.3 Å thick, with its lowest 57% of atoms held and Si outermost. In rev-vdW-DF2 it had the lowest surface energy of 19 endings of 9 low-index faces that aren't polar, each in its smallest cell, at chemical potentials midway between those of the film's equilibria with its two neighbouring solids. In rev-vdW-DF2's tests of this slab with Cl, CO and an adatom, a finer k-mesh than the energies' moved an energy of adsorption by up to 0.02 eV (1.8%), a wider cell (where the site was the same) by 0.03 eV (2.3%), and more held layers by 0.09 eV (7.4%), where the percentages are of those energies' mean size. Its outer atoms shift off their symmetric places, in patterns that lie within 0.02 eV a cell of one another. The film is taken to be this form of the crystal, though it may grow in another, or be amorphous.", "method": "Plane-wave PAW DFT in our DFT code. rev-vdW-DF2 made the structures and vibrations, from starts that learned potentials proposed, and r²SCAN+rVV10, optB88-vdW and RPBE are single points on those structures. optB88-vdW is close kin to rev-vdW-DF2, so their agreement shows little, and RPBE has no dispersion, so it binds large fragments too weakly. A star marks what is adsorbed. Each fragment is alone in its cell on a clean face, where a film that grows is crowded and rough. Energies are electronic, with no zero-point energy unless they say so. The slab is Mo24Si60, with its lowest 48 atoms held, in a cell of 1.24 nm² by 25 Å, with a dipole correction. Its k-mesh is 2×2 shifted for structures and 3×3 for energies, which are extrapolated from a Gaussian smearing of 0.2 eV. Each energy had a search for lower electronic states. rev-vdW-DF2's also tested for a magnet, and the other methods have spin only where it found one. Wavenumbers are with the slab held still, so by the reduced mass the stretch of a bond to one of its atoms is too low, by up to about half where that atom is much the lighter. Reactants and products are each at their lowest found, and apart, from runs that aren't among those timed here. For a metal complex that any cycle doses, a whole silane, H2, O2, O3 and N2O, that is only among the forms in which it lands from the gas. Atoms count as bonded within 1.22 times the sum of their covalent radii plus 0.1 Å, and hollows of different stacking aren't told apart.", "search": "The learned potential PET-MAD began 18 scans and 40 guesses with the bonds half made, and refined the lowest, which it also tried at 24 other places. Another learned potential climbed from 32 copies of the lowest tops. DFT tried 3 of the lowest paths, and a lower one may exist. Moves between sites and conformers are taken to be faster than the step. One calculator jumped between all these structures, which is the likely cause of any warning on its trajectory's energy.", "known_errors": ["Against 15 barriers of small molecules on Ru, Rh, Ir and NiAl, derived from measurements (three are those of functionals that match molecular beams, one of them RPBE), the mean absolute error was 0.41 eV (46% of the mean size) in rev-vdW-DF2, 0.50 (55%) in r²SCAN+rVV10, 0.35 (39%) in optB88-vdW and 0.16 (18%) in RPBE. On average rev-vdW-DF2 put the 7 from the gas 0.56 eV (77%) too low, the 5 splittings on the surface 0.29 eV (31%) too low and the 3 recombinations 0.28 eV (22%) too high. In rev-vdW-DF2, 29 differences between them of over 0.2 eV (0.87 on average) were 58% off, and 86% had the right sign. So rev-vdW-DF2 missed our pass mark (0.2 eV and 25%, with differences under 50% off and 85% right in sign). RPBE met it. Trends between faces are barely tested. No measured case had a halogen, a precursor or a large ligand, or was on Mo or a silicide.", "In all 26 whole reactions that were checked against tabulated enthalpies (of metal halides, carbonyls and RuO₄), all four methods put the way from the gaseous precursor to the film too far uphill, by a mean 1.6 to 1.9 eV a molecule (47% to 57% of the mean size). Their spread doesn't show this error, and how it's shared among the steps is unknown.", "A random 162 steps were searched again on PET-MAD alone, about three times as hard and from another seed. In rev-vdW-DF2 its top was over 0.1 eV lower (about 14% of a typical barrier) in 24, and that much higher in 11. Only 10 of the lower ones were converged saddles that lead to the products, and those were at most 0.5 eV lower.", "As a test of the program alone, VASP made r²SCAN+rVV10 single points on the same structures for 1099 steps of smaller fragments without spin. Its barriers differed from our DFT code's by a mean 0.004 eV (0.6% of their mean size), and by at most 0.03."], "outcome": "In DFT a rough band between a minimum of the reactants and one of the products showed no saddle above both, so the top is the highest minimum on it.", "top_above_the_reactants_eV": {"rev-vdW-DF2": 0.0, "r²SCAN+rVV10": 0.0, "optB88-vdW": 0.0, "RPBE": 0.0, "range": "0.00 eV, of values near zero (0.00 eV without RPBE)"}, "reaction_energy_eV": {"rev-vdW-DF2": -0.25, "r²SCAN+rVV10": -0.34, "optB88-vdW": -0.32, "RPBE": -0.45, "range": "0.20 eV, 59% of their mean size (0.09 eV without RPBE)", "signs": "agree"}, "rates": {"about": "By transition-state theory, at kT/h over the highest in free energy of the top and the two sides, with no tunnelling, diffusion or count of equivalent paths. Where two fragments meet, a constant is per site, and is to be multiplied by both coverages. The adsorbate's atoms vibrate harmonically on a rigid slab, with imaginary modes and those under 50 cm⁻¹ raised to that, which understates the entropy of what is loosely bound.", "°C": [200, 300, 400], "forward": "In every method its free energy only falls, so it's at the theory's ceiling of kT/h, about 1e13 per s.", "backward": {"rev-vdW-DF2_zero_point_change_to_the_top_eV": 0.02, "rev-vdW-DF2_prefactor_over_the_top_at_300_°C_per_s": "1.4e+12", "log10_rate_constant_per_s": {"rev-vdW-DF2": [9.2, 9.7, 10.1], "r²SCAN+rVV10": [8.2, 8.9, 9.4], "optB88-vdW": [8.4, 9.1, 9.6], "RPBE": [7.0, 7.9, 8.6], "range": [2.2, 1.8, 1.5], "range_without_RPBE": [1.0, 0.8, 0.7]}}}, "in_rev-vdW-DF2": {"apart": {"Mo(OH)Cl4*": "Mo to 2 Mo and 3 Si; Cl to 1 Si (×3); O to 1 Si", "MoCl4*": "Mo to 1 Mo and 2 Si; Cl to 1 Si (×3)", "OH*": "O to 1 Si"}, "along_the_path": {"before": {"eV_against_the_top_on_the_structures_mesh": 0.0, "parting_Mo1–O6_Å": 2.26, "bonded": "Mo to 2 Mo and 3 Si; Cl to 1 Si (×3); O to 1 Si"}, "top": {"eV_against_the_top_on_the_structures_mesh": 0.0, "parting_Mo1–O6_Å": 2.26, "bonded": "Mo to 2 Mo and 3 Si; Cl to 1 Si (×3); O to 1 Si"}, "after": {"eV_against_the_top_on_the_structures_mesh": -1.89, "parting_Mo1–O6_Å": 3.38, "bonded": "Mo to 2 Mo and 5 Si; Cl to 1 Si (×3); O to 1 Si"}}, "at_the_top": {"bonds_to_the_slab_Å": {"Mo1–Si(s)": [2.48, 2.94, 3.17], "Mo1–Mo(s)": [3.31, 3.41], "Cl3–Si(s)": [2.17], "Cl4–Si(s)": [2.26], "Cl5–Si(s)": [2.22], "O6–Si(s)": [1.72]}, "own_bonds_Å": {"Mo1–Cl2": 2.38, "Mo1–Cl3": 2.64, "Mo1–Cl4": 2.73, "Mo1–Cl5": 2.78, "Mo1–O6": 2.26, "O6–H7": 0.98}, "bader_charge_e": -2.13, "bader_charges_e": {"Mo1": 1.07, "Cl2": -0.5, "Cl3": -0.67, "Cl4": -0.62, "Cl5": -0.64, "O6": -1.36, "H7": 0.59}, "work_function_eV": {"clean": 4.58, "with_it": 5.11}, "d_band_centre_of_the_bonded_atoms_when_clean_eV": -0.28, "largest_move_of_a_slab_atom_Å": 0.5, "wavenumbers_cm-1": "70 75 80 93 105 119 132 142 153 160 171 195 249 273 282 295 327 501 579 854 3559", "structure_Å": "Mo1 0.00 0.00 1.25; Cl2 0.03 -0.19 3.63; Cl3 -2.49 0.31 2.07; Cl4 0.17 2.59 2.09; Cl5 2.65 0.23 2.06; O6 0.35 -2.21 1.61; H7 -0.25 -2.58 2.29; Si(s) -0.50 -0.38 -1.62; Mo(s) -1.26 2.03 -1.18; Mo(s) 1.91 -1.14 -1.19; Si(s) 1.16 1.26 -0.55; Si(s) 0.54 -2.87 0.04; Si(s) -3.06 0.70 0.01; Si(s) 0.41 3.61 0.09; Si(s) 3.60 0.42 0.07"}}, "notes": ["Past the top further bonds part, to give MoCl2* + OH* + 2 Cl*, so the path doesn't end at the equation's products, and any backward rate follows only from detailed balance."], "run_times": ["a search for a fragment's poses with the learned potential PET-MAD (91 atoms): 391 s on 16 vCPUs (AMD EPYC).", "a search for a step's saddles with the learned potential PET-MAD (91 atoms): 991 s on 16 vCPUs (AMD EPYC).", "rev-vdW-DF2 search for a saddle and its ends in our DFT code, with the learned potential PET-MAD choosing the steps, 2 runs (91 atoms): 543 to 1,995 s each on 16 vCPUs (AMD EPYC).", "rev-vdW-DF2 relaxation of a slab in our DFT code (84 atoms): 23 s on 16 vCPUs (AMD EPYC).", "rev-vdW-DF2 single point on a slab in our DFT code, with a search for lower electronic states, 3 runs (84 to 91 atoms): 16 to 326 s each on 16 vCPUs (AMD EPYC).", "r²SCAN+rVV10 single point on a slab in our DFT code, with a search for lower electronic states, 2 runs (84 to 91 atoms): 92 to 259 s each on 16 vCPUs (AMD EPYC).", "optB88-vdW single point on a slab in our DFT code, with a search for lower electronic states, 2 runs (84 to 91 atoms): 29 to 68 s each on 16 vCPUs (AMD EPYC).", "RPBE single point on a slab in our DFT code, with a search for lower electronic states, 2 runs (84 to 91 atoms): 41 to 56 s each on 16 vCPUs (AMD EPYC).", "searches for saddles and their ends with a learned potential, and not DFT (91 atoms): 34 s on one shared H100.", "rev-vdW-DF2 force constants of an adsorbate by finite differences in our DFT code, 2 runs (91 atoms): 356 to 478 s each on 16 vCPUs (AMD EPYC)."]}